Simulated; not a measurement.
{"formula": "La2Au2As3", "space_group": "C2/m", "property": "electric field gradients and quadrupole couplings", "method": {"name": "r²SCAN", "program": "dft", "known_error": "These runs use's own PAW data, which differ from the ground state's."}, "notes": ["The gradients are for atoms at rest. Vzz is the tensor's principal value of largest size. A coupling is the size of eQVzz/h, for the isotope's tabulated quadrupole moment Q (Stone, IAEA, INDC(NDS)-0833, 2021). A site's number counts its element's sites in the structure's order.", "Spin–orbit coupling is left out, which can move the gradients at and beside Au. In our tests it moved some heavy elements' by next to nothing, and Bi's in Bi₂Se₃ by over half."], "caution": "Some of these results are doubtful; see the notes after them.", "values": {"sites": {"La1": {"Vzz_1e21_V_per_m2": 3.72, "asymmetry": 0.59, "isotope": "139La", "quadrupole_coupling_size_MHz": 18.5, "highest_NQR_line_MHz": 3.82}, "La2": {"Vzz_1e21_V_per_m2": -6.06, "asymmetry": 0.34, "isotope": "139La", "quadrupole_coupling_size_MHz": 30.2, "highest_NQR_line_MHz": 6.39}, "Au1": {"Vzz_1e21_V_per_m2": 26.4, "asymmetry": 0.08, "Vzz_axis": "at 80° to its shortest bond (to As)", "isotope": "197Au", "quadrupole_coupling_size_MHz": 349, "highest_NQR_line_MHz": 175}, "Au2": {"Vzz_1e21_V_per_m2": 18.6, "asymmetry": 0.24, "Vzz_axis": "towards a neighbouring As", "isotope": "197Au", "quadrupole_coupling_size_MHz": 246, "highest_NQR_line_MHz": 124}, "As1": {"Vzz_1e21_V_per_m2": -8.02, "asymmetry": 0.51, "isotope": "75As", "quadrupole_coupling_size_MHz": 60.3, "highest_NQR_line_MHz": 31.4}, "As2": {"Vzz_1e21_V_per_m2": -7.54, "asymmetry": 0.37, "isotope": "75As", "quadrupole_coupling_size_MHz": 56.7, "highest_NQR_line_MHz": 29.0}, "As3": {"Vzz_1e21_V_per_m2": 20.1, "asymmetry": 0.82, "isotope": "75As", "quadrupole_coupling_size_MHz": 151, "highest_NQR_line_MHz": 83.7}}}, "structure": {"cell": {"a": 16.003, "b": 4.406, "c": 12.035, "beta": 127.11}, "sites": [["La", "4i", 0.0987, 0, 0.4284], ["La", "4i", 0.2408, 0, 0.8437], ["Au", "4i", 0.1153, 0, 0.1701], ["Au", "4i", 0.4379, 0, 0.1875], ["As", "4i", 0.1144, 0, 0.9561], ["As", "4i", 0.3384, 0, 0.6839], ["As", "4i", 0.4141, 0, 0.3848]], "relaxed_in": "r²SCAN", "starting_structure": "a calculated one from the Alexandria database"}, "ground_state": {"method": "r²SCAN", "program": "dft", "energy_above_hull_meV_per_atom": 21, "magnetic_order": "none"}, "notes_on_the_results": {"notes": ["By Löwdin's projections in the DFT code, Au1's d orbitals hold 9.64 electrons, and dxy + dx²−y² − (dxz + dyz)/2 − dz² is −0.06, with z along the axis of Vzz; Au2's d orbitals hold 9.62 electrons, and dxy + dx²−y² − (dxz + dyz)/2 − dz² is −0.04, with z along the axis of Vzz. These counts move charge from anions to cations, so they compare only between sites with like neighbours, and to about 0.03 electron. A positive imbalance makes Vzz more positive, but uneven p orbitals, which aren't counted, often outweigh it.", "The gradient at Au1 and Au2 is less sure than the known error says. Those of linear gold(I) were 11 to 38% too small, and those of square-planar gold(III) up to 1.9 mm/s off, most of all where the measured one is near zero.", "At La1, La2, As1, As2 and As3, a coarser mesh of k-points may change the gradient by up to a quarter, or by 0.04 × 10²¹ V/m² where it is small.", "Where the asymmetry is near 1, Vzz's sign and axis say little.", "The remaining notes are on the crystal's structure and ground state.", "The ground state's bands, in r²SCAN, touch or overlap only slightly, and that functional can close a real gap."]}, "run_times": {"this_property": ["r²SCAN single point with electric field gradients (14 atoms, 540 k-points): 72 s on 16 vCPUs (Intel Xeon).", "r²SCAN single point with electric field gradients on a coarser k-mesh as a check (14 atoms, 300 k-points): 1.9 min on 4 vCPUs (Intel Xeon).", "r²SCAN single point (14 atoms, 300 k-points): 28 s on 16 vCPUs (AMD EPYC).", "Together these used 34 vCPU-minutes."]}}